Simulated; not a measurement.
{"formula": "Ag2ZnSnS4", "space_group": "I-4", "property": "Pockels effect", "method": {"name": "r²SCAN perturbation theory for χ⁽²⁾, the Raman tensors, the Born charges and the vibrations at Γ, in a clamped cell at 0 K and at low optical frequency", "program": "The DFT code, with our own scripts for combining those by Veithen, Gonze and Ghosez's formula", "known_error": "In our tests on three crystals whose gaps in r²SCAN are under 1.5 eV, CdSe's r was 0.9 times the measured one, GaAs's 1.4 times, and CuCl's had the wrong sign."}, "notes": ["r is in Voigt's notation, with x, y and z along a, b and c. Symmetry gives the entries that aren't listed, and all change sign in the inverted crystal.", "Each largest value is over all polarisations of the light and directions of the field. The field's sense, which isn't given, is the one that makes r positive, and its parts' signs follow that.", "A field E changes the refractive index n by −n³rE/2.", "The values leave out spin–orbit coupling.", "The remaining notes are on the crystal's structure and ground state.", "r²SCAN puts Cu's and Ag's filled d levels too high, so such a compound's gap is typically 0.6 to 1.1 eV too narrow, and can close."], "structure": {"cell": {"a": 5.818, "c": 10.861}, "sites": [["Ag", "2a", 0, 0, 0], ["Ag", "2c", 0, 0.5, 0.25], ["Zn", "2b", 0, 0, 0.5], ["Sn", "2d", 0, 0.5, 0.75], ["S", "8g", 0.2238, 0.2448, 0.6213]], "relaxed_in": "r²SCAN", "starting_structure": "a calculated one from the Alexandria database"}, "values": {"largest_r_pm_per_V": 4.79, "largest_n3r_pm_per_V": 84.2, "largest_n3r_over_the_permittivity_along_the_field_pm_per_V": 8.76, "of_the_largest_r": {"light_polarised": "at θ = 55° from z and φ = 38° from x", "field": "at θ = 55° from z and φ = 42° from x", "electrons_part_pm_per_V": 2.67, "ions_part_pm_per_V": 2.12, "clamped_permittivity_along_the_field": 9.62, "vibrations_that_give_most": [{"frequency_cm-1": 195, "part_pm_per_V": 0.99, "kinetic_energy": "82% on S"}, {"frequency_cm-1": 212, "part_pm_per_V": 0.96, "kinetic_energy": "84% on S and 12% on Ag"}, {"frequency_cm-1": 272, "part_pm_per_V": 0.58, "kinetic_energy": "71% on S and 22% on Zn"}]}, "r_pm_per_V": {"r41": -4.08, "r63": -4.01, "r13": -1.0, "r51": -0.75}, "electrons_parts_pm_per_V": {"r41": -2.16, "r63": -2.13, "r13": -0.98, "r51": -1.0}, "ions_parts_pm_per_V": {"r41": -1.92, "r63": -1.88, "r13": -0.02, "r51": 0.24}, "refractive_indices_for_light_polarised": {"across c": 2.607, "along c": 2.587}}, "ground_state": {"method": "r²SCAN", "program": "dft", "energy_above_hull_meV_per_atom": 0, "magnetic_order": "none"}, "notes_on_the_results": {"notes": ["The electrons' response keeps r²SCAN's own gap, which is about 1.0 eV on its k-mesh, though a mesh can miss the band edges. The cell is clamped, as above its acoustic resonances, so the part that a piezoelectric strain adds is left out.", "The product n³r is largest for about the same light and field as r.", "The ratio of n³r to the clamped permittivity along the field is largest for about the same light and field as r."]}, "run_times": {"this_property": ["r²SCAN DFPT Raman tensors and χ⁽²⁾ with their ground state (8 atoms, 4×4×4 k-mesh, 12×12×12 k-mesh for the density and further k-points of its own for the field's response): 12 min on 16 vCPUs (AMD EPYC).", "r²SCAN DFPT Γ-point phonons, permittivity and Born charges with their ground state (8 atoms, 128 k-points, 432-point k-mesh for the density and further k-points of its own for the field's response): 92 s on 16 vCPUs (AMD EPYC).", "Together these used 3.6 vCPU-hours."]}}